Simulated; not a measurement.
{"formula": "Ti3Co4In", "space_group": "P4/mmm", "property": "plasma frequency and Fermi velocity", "method": {"name": "r²SCAN", "program": "The DFT code and BoltzTraP2 26.3.1", "known_error": "In our tests on 28 metals, its plasma frequencies missed the measured ones by 13% in the median and were mostly too high, most of all in the magnets Fe and FeSn, at 1.7 and 2.6 times the measured."}, "notes": ["BoltzTraP2 interpolated the bands from 432 irreducible k-points. The sums over the Fermi surface are at 300 K, without spin–orbit coupling. The plasma frequency is Drude's, unscreened. All electrons are taken to have one mean free path λ, which isn't calculated. Correlations that make electrons heavier are left out.", "These are the figures of the magnetic order that is given, and can change much with that order.", "The remaining notes are on the crystal's structure and ground state.", "r²SCAN puts the magnetic metals Cr, Fe and Co too low in energy beside many of their compounds, so one that has been made can seem unstable, most of all where that element is among its competing phases.", "r²SCAN can give a metal moments that are too large, or that the real one lacks, and can choose the wrong order."], "values": {"plasma_frequency_eV": 3.01, "rms_fermi_velocity_1e5_m_per_s": 3.71, "resistivity_times_mean_free_path_1e-16_ohm_m2": 21.4, "lowest_plasma_frequency_eV": 2.57, "highest_plasma_frequency_eV": 3.74, "resistivity_times_mean_free_path_along_best_axis_1e-16_ohm_m2": 14.8, "resistivity_times_mean_free_path_along_worst_axis_1e-16_ohm_m2": 27.5, "spin_polarisation_of_current_percent": 99}, "structure": {"cell": {"a": 4.245, "c": 6.069}, "sites": [["Ti", "1a", 0, 0, 0], ["Ti", "1b", 0, 0, 0.5], ["Ti", "1c", 0.5, 0.5, 0], ["Co", "4i", 0, 0.5, 0.2331], ["In", "1d", 0.5, 0.5, 0.5]], "relaxed_in": "r²SCAN", "starting_structure": "a calculated one from the Alexandria database"}, "ground_state": {"method": "r²SCAN", "program": "dft", "energy_above_hull_meV_per_atom": 17, "magnetic_order": "ferromagnetic"}, "notes_on_the_results": {"notes": ["The plasma frequency is 2.57 eV in the ab plane and 3.74 along c, with a root mean square of 3.01.", "The resistivity times λ is 27.5 × 10⁻¹⁶ Ω m² in the ab plane and 14.8 along c, with a harmonic mean of 21.4.", "The mean plasma frequency is 3.01 eV for the majority spin and 0.17 eV for the minority spin, which add in squares. In these sums the two spins have 0.34 and 0.00 states per eV and atom. With one relaxation time, the current's spin polarisation is 99%, in favour of the majority spin.", "The remaining notes are on the crystal's structure and ground state.", "The crystal lies 17 meV per atom above another structure of this formula, one built by analogy with a form of Ti₃Co₄Ga, in space group R-3m."]}, "run_times": {"this_property": ["r²SCAN single point with band energies, 5 runs (8 atoms, 768 k-points, spin-polarised): from 10 s (bands at 75 k-points) to 18 s (bands at 320 k-points) on 16 vCPUs (AMD EPYC), summing to 72 s.", "BoltzTraP2, band interpolation and Boltzmann transport, 3 runs (8 atoms, 10 bands): from 4 s (75 irreducible k-points) to 6 s (432 irreducible k-points) on 4 vCPUs (Intel Xeon), summing to 16 s.", "Together these used 20 vCPU-minutes."]}}